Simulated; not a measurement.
{"formula": "C7H9AuCl2N", "space_group": "C2/m", "property": "orbital make-up of the electronic states", "method": {"name": "r²SCAN+rVV10, with Löwdin's projections of the states", "program": "our DFT code", "known_error": "In our tests on 61 crystals, our DFT code and VASP agreed within 0.05 eV on a centre and 1 point on a share nine times in ten, but another choice of orbitals often changes a share by 10 to 60% of itself, and typically moves a centre by 0.1 eV, or by 0.3 for an early metal's d and 0.7 for a metal's p."}, "notes": ["Our DFT code projects the states on free atoms' orbitals, made orthogonal by Löwdin's method, and our own script averages over energy, so counts and shares are approximate.", "A shell's centre is the mean energy of the middle 80% of its filled states, over all its element's atoms, and its marks are the means around their 10% and 90% points. Its count includes its share of the bonds, so a formally empty shell has one too.", "Energies are from the valence-band top, and states are counted down to −12 eV. A shell may have gaps between its marks, so its centre is a mean and needn't be a level. Weight in a distant band can pull a mark far out, and the centre too.", "The shares of the highest filled and the lowest empty state are means over any states that are degenerate with them. Those within 0.3 eV can differ, since a flatter band nearby can outweigh that state.", "The rest of the states lies in shells that aren't named, such as most elements' outer s, or in no orbital, as between the atoms. Most metals' empty p shells aren't projected on, so their neighbours' counts and shares take in part of that weight.", "These states are calculated without spin–orbit coupling, which would split Au 5d."], "caution": "Some of these results are doubtful; see the notes after them.", "values": {"filled_shells": {"N 2p": {"electrons_per_atom": 3.6, "centre_eV": -5.21, "lower_mark_eV": -10.2, "upper_mark_eV": -1.6}, "H 1s": {"electrons_per_atom": 0.7, "centre_eV": -4.94, "lower_mark_eV": -8.8, "upper_mark_eV": -2.9}, "Au 5d": {"electrons_per_atom": 9.3, "centre_eV": -2.93, "lower_mark_eV": -5.5, "upper_mark_eV": -0.9}, "C 2p": {"electrons_per_atom": 2.8, "centre_eV": -4.56, "lower_mark_eV": -8.4, "upper_mark_eV": -1.2}, "Cl 3p": {"electrons_per_atom": 5.4, "centre_eV": -1.86, "lower_mark_eV": -4.7, "upper_mark_eV": -0.7}}, "shares_within_0.3_eV_of_the_valence_band_top_percent": {"C 2p": 34, "Au 5d": 30, "Cl 3p": 11, "N 2p": 5, "H 1s": 3, "the rest": 17}, "shares_within_0.3_eV_of_the_conduction_band_bottom_percent": {"Cl 3p": 62, "Au 5d": 32, "C 2p": 1, "the rest": 5}, "shares_of_the_highest_filled_state_percent": {"Au 5d": 53, "N 2p": 7, "Cl 3p": 7, "C 2p": 3, "H 1s": 1, "the rest": 29}, "shares_of_the_lowest_empty_state_percent": {"Cl 3p": 61, "Au 5d": 32, "C 2p": 1, "the rest": 5}}, "structure": {"cell": {"a": 17.562, "b": 6.556, "c": 8.025, "beta": 109.47}, "sites": [["N", "4i", 0.1191, 0, 0.1623], ["H", "4i", 0.0136, 0, 0.3223], ["H", "4i", 0.0945, 0, 0.8279], ["H", "4i", 0.2305, 0, 0.5921], ["H", "4i", 0.3059, 0, 0.1363], ["H", "4i", 0.3425, 0, 0.4667], ["H", "8j", 0.0785, 0.1352, 0.5047], ["H", "8j", 0.1852, 0.1346, 0.8549], ["Au", "2a", 0, 0, 0], ["Au", "2b", 0, 0.5, 0], ["C", "4i", 0.0733, 0, 0.4218], ["C", "4i", 0.138, 0, 0.3405], ["C", "4i", 0.1593, 0, 0.8961], ["C", "4i", 0.1792, 0, 0.0915], ["C", "4i", 0.2179, 0, 0.4507], ["C", "4i", 0.2598, 0, 0.1986], ["C", "4i", 0.2799, 0, 0.3805], ["Cl", "4i", 0.362, 0, 0.8648], ["Cl", "4i", 0.4826, 0, 0.2731]], "relaxed_in": "r²SCAN+rVV10", "starting_structure": "a measured one from the Crystallography Open Database"}, "ground_state": {"method": "r²SCAN+rVV10", "program": "our DFT code", "energy_above_hull_meV_per_atom": 175, "magnetic_order": "none"}, "notes_on_the_results": {"notes": ["What a shell has below the lowest energy that is counted, as in the 2s bands of N, O and F, is left out, so its count can be short. That limit may run through a band here, so the marks and centres of N 2p may depend on it.", "The remaining notes are on the crystal's structure and ground state.", "Its volume ends 8% smaller than in the measured structure from which it began. The calculation leaves out thermal and zero-point expansion.", "In our tests on crystals of molecules, so narrow a gap in r²SCAN+rVV10 was typically 25 to 40% narrower than HSE06's."]}, "run_times": {"this_property": ["Our DFT code, r²SCAN+rVV10 single point with density of states (40 atoms, 4×4×4 k-mesh, 648-point k-mesh for the density of states): 79 s on 16 vCPUs (AMD EPYC)."]}}